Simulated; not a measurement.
{"formula": "Tl2S", "space_group": "P31m", "property": "one free layer's structure and bands, and the energy to peel it off the crystal", "method": {"name": "r²SCAN+rVV10, with HSE06 for the gap that is marked so", "program": "dft", "known_error": "In our tests its exfoliation energies lay within the wide scatter of measurements for three crystals and 35% under the one measurement for a fourth, the gaps of 11 monolayers were on average a fifth narrower than tunnelling spectra give on a substrate (which itself narrows them), and the ionisation energies of three dichalcogenides were within 0.15 eV of the usual values on a substrate, so that with the narrow gaps their affinities came out 0.4 to 0.6 eV too large, while wide-gap BN's ionisation energy was 1.5 eV too small. Those tests were all without HSE06."}, "notes": ["Energies are for each Å² that the layer has in the crystal.", "Here k is in the reciprocal vectors of the layer's cell.", "The layer is polar, so its ionisation energies and affinities are for its lower face and then its upper one, by the heights in its structure.", "The layer's other figures leave out spin–orbit coupling.", "The layer was relaxed with about 14 Å of vacuum between its images, keeping its symmetry, and wasn't tested for distortions or unstable vibrations. Its cell is converged to about 0.3% by its stress, with any steps made between relaxations in fixed cells.", "The space group and the ground state are the bulk crystal's, as are the sizes of the errors in the later notes, though their warnings about the method hold for the layer too.", "The remaining notes are on the crystal's structure and ground state.", "Without spin–orbit coupling, a narrow gap in r²SCAN+rVV10 of a compound of Sb, Te, Hg or Tl can be too wide as well as too narrow.", "With spin–orbit coupling a gap in r²SCAN+rVV10 is usually too narrow, so it needn't be nearer the real one than the gap without."], "caution": "Some of these results are doubtful; see the notes after them.", "values": {"exfoliation_energy_meV_per_Å2": 23.2, "exfoliation_energy_meV_per_atom": 111, "layer_band_gap_eV": 1.73, "layer_gap_is_direct": false, "layer_least_direct_gap_eV": 1.9, "layer_valence_top_at": "a point near k = (0.17, 0.11)", "layer_conduction_bottom_at": "M", "layer_band_gap_hse06_eV": 2.02, "layer_band_gap_with_spin_orbit_eV": 1.58, "layer_ionisation_energy_eV": [4.94, 4.93], "layer_electron_affinity_eV": [3.21, 3.19], "layer_step_in_vacuum_level_eV": 0.01, "layer_magnetic_order": "none", "layer_thickness_between_outermost_nuclei_Å": 3.47, "layer_strain_when_freed_percent": -1.8, "layer_spacing_in_the_crystal_Å": 6.08, "shortest_contact_between_layers_Å": 3.62}, "structure": {"free_layer": {"layer_group_in_its_standard_setting": "p31m", "cell": {"a": 6.906, "b": 6.906, "gamma": 120.0}, "columns": ["element", "x", "y", "height_Å"], "atoms": [["Tl", 0.0, 0.3579, -1.737], ["Tl", 0.3579, 0.0, -1.737], ["Tl", 0.6421, 0.6421, -1.737], ["Tl", 0.0, 0.6903, 1.737], ["Tl", 0.3097, 0.3097, 1.737], ["Tl", 0.6903, 0.0, 1.737], ["S", 0.0, 0.0, -0.283], ["S", 0.3333, 0.6667, 0.141], ["S", 0.6667, 0.3333, 0.141]], "relaxed_in": "r²SCAN+rVV10"}, "bulk_crystal": {"cell": {"a": 7.032, "c": 6.082}, "sites": [["Tl", "3c", 0.2903, 0, 0], ["Tl", "3c", 0.6249, 0, 0.4521], ["S", "1a", 0, 0, 0.6264], ["S", "2b", "1/3", "2/3", 0.7713]], "relaxed_in": "r²SCAN+rVV10", "starting_structure": "a calculated one from the Materials Project"}}, "ground_state": {"method": "r²SCAN+rVV10", "program": "dft", "energy_above_hull_meV_per_atom": 0, "magnetic_order": "none"}, "notes_on_the_results": {"notes": ["Where the edges lie is less sure than the gap, since other valleys may come close.", "In HSE06, by the DFT code, at the same positions and without spin–orbit coupling or a dipole correction, the layer's gap is 2.02 eV, indirect by 0.11 eV. The crystal's gap in HSE06 is 1.35 eV.", "In the DFT code's r²SCAN+rVV10, with no dipole correction, the layer's gap is 1.58 eV with spin–orbit coupling and 1.73 eV without.", "The shortest contact between the crystal's layers is Tl–Tl, which may be partly a chemical bond, unlike those in the van der Waals crystals of our tests.", "The remaining notes are on the crystal's structure and ground state.", "The crystal's relaxation began in space group R3 with 27 atoms in the primitive cell, and ended within 0.03 Å of the higher symmetry of space group P31m."]}, "run_times": {"this_property": ["r²SCAN+rVV10 single point, 11 runs (9 atoms): from 8 s to 16 s (both of those: 80 k-points) on 4 vCPUs (AMD EPYC), summing to 2.1 min.", "r²SCAN+rVV10 relaxation in a fixed cell, 4 runs (9 atoms, 16 k-points, cell with vacuum): from 17 s (4 steps) to 31 s (8 steps) on 4 vCPUs (AMD EPYC), summing to 84 s.", "r²SCAN+rVV10 single point with band energies, 4 runs (9 atoms, cell with vacuum): from 10 s (16 k-points, bands at 29 k-points) to 16 s (12 k-points, bands at 39 k-points) on 16 vCPUs (AMD EPYC), summing to 50 s.", "HSE06 single point with band energies, 2 runs (9 atoms): 38 s (12 k-points, bands at 2 k-points, cell with vacuum) and 50 s (80 k-points, bands at 4 k-points) on 16 vCPUs (AMD EPYC).", "r²SCAN+rVV10+SOC single point with band energies, 2 runs (9 atoms, 12 k-points, cell with vacuum): 15 s (bands at 9 k-points) and 26 s (with a search for the band edges over many further k-points) on 16 vCPUs (AMD EPYC).", "Together these used 62 vCPU-minutes."]}}